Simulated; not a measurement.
{"formula": "Pr3Tl5", "space_group": "Cmcm", "property": "plasma frequency and Fermi velocity", "method": {"name": "r²SCAN", "program": "Our DFT code and BoltzTraP2 26.3.1", "known_error": "In our tests on 28 metals, its plasma frequencies missed the measured ones by 13% in the median and were mostly too high, most of all in the magnets Fe and FeSn, at 1.7 and 2.6 times the measured."}, "notes": ["BoltzTraP2 interpolated the bands from 1440 irreducible k-points. The sums over the Fermi surface are at 300 K, without spin–orbit coupling. The plasma frequency is Drude's, unscreened. All electrons are taken to have one mean free path λ, which isn't calculated. Correlations that make electrons heavier are left out.", "The remaining notes are on the crystal's structure and ground state.", "Pr is calculated as trivalent, with its 4f electrons held in the core, so their moment and levels are left out. Its PAW file is pslibrary's, regenerated with an added f projector that was set by agreement with VASP.", "The ground state's values with spin–orbit coupling are our DFT code's without it, plus the changes that VASP finds in r²SCAN, since our DFT code can't add it with our PAW files that hold 4f electrons in the core."], "values": {"plasma_frequency_eV": 2.62, "rms_fermi_velocity_1e5_m_per_s": 3.74, "resistivity_times_mean_free_path_1e-16_ohm_m2": 29.0, "lowest_plasma_frequency_eV": 2.34, "highest_plasma_frequency_eV": 2.79, "resistivity_times_mean_free_path_along_best_axis_1e-16_ohm_m2": 26.6, "resistivity_times_mean_free_path_along_worst_axis_1e-16_ohm_m2": 34.8}, "structure": {"cell": {"a": 10.343, "b": 8.395, "c": 10.699}, "sites": [["Pr", "4c", 0, 0.1284, 0.25], ["Pr", "8e", 0.2971, 0, 0], ["Tl", "4c", 0, 0.5112, 0.25], ["Tl", "8f", 0, 0.1923, 0.5444], ["Tl", "8g", 0.215, 0.7928, 0.25]], "relaxed_in": "r²SCAN", "starting_structure": "a calculated one from the Materials Project"}, "ground_state": {"method": "r²SCAN", "program": "our DFT code", "energy_above_hull_meV_per_atom": 0, "magnetic_order_without_4f_moments": "none"}, "notes_on_the_results": {"notes": ["The plasma frequency is 2.79 eV along c, 2.70 along a and 2.34 along b, with a root mean square of 2.62. On their own k-mesh, these sums have 0.54 states per eV and atom at the Fermi level.", "The resistivity times λ is 26.6 × 10⁻¹⁶ Ω m² along c, 27.0 along a and 34.8 along b, with a harmonic mean of 29.0."]}, "run_times": {"this_property": ["Our DFT code, r²SCAN single point with band energies, 9 runs (16 atoms, 96 k-points): from 15 s (bands at 42 k-points) to 1.9 min (bands at 1,440 k-points) on 16 vCPUs (AMD EPYC), summing to 6.1 min.", "BoltzTraP2, band interpolation and Boltzmann transport, 5 runs (16 atoms, 9 bands): from 2 s (42 irreducible k-points) to 10 s (1,440 irreducible k-points) on 4 vCPUs (AMD EPYC), summing to 22 s.", "Together these used 99 vCPU-minutes."]}}